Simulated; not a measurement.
{"material": "amorphous SiO₂/largely crystalline HfO₂ with an oxide layer of 75% Sc and 25% Al", "family": "dipole layers between amorphous silica and largely crystalline hafnia", "design": {"dopant": "Sc", "codopant": "Al", "share": 25}, "added_cations_1e14_per_cm2": {"Al": 1.81, "Sc": 5.44}, "method": "Learned potentials made this structure. NEP89 quenched the two films, and PET-MAD relaxed them, and then, with every mass set to 25 u, melted the middle of the stack at 5000 K, held it at 3200 K for 4.5 ps, cooled it to 1400 K in 9 ps and then to 100 K, and relaxed it. r²SCAN at 500 eV (PAW, Γ point, dipole correction) then relaxed it for up to 12 steps, towards 0.12 eV/Å. Atoms tagged 0 stayed where the potentials put them, and those tagged 2 moved as one body. The undoped stacks' and crystalline oxides' values were calculated beforehand in the DFT code, with the same PAW files. A threshold shift is the vacuum step of a blank, which is the same stack with a layer of HfO₂, less this stack's.", "check_against_measurements": "This method missed its check: for six elements, differences between mean shifts were 0.32 V off, where 0.25 was allowed and predicting no change gives 0.44. That supports a large change's direction, and not its size. The other quantities are unchecked. Measured with Al alone, in other stacks: +40 mV for each 10¹⁴/cm² (Suarez-Segovia et al., IEEE Electron Device Letters), and +0.12 V for 0.56 nm of its oxide (Zheng et al., IEEE Transactions on Electron Devices, 2022). Measured with Sc alone, in other stacks: −0.05 V for a whole film of its oxide, with fixed charge taken out (Adachi et al., ECS Transactions 11(4), 157, 2007).", "limits": "There is no silicon channel, gate metal or fixed charge, and the layer was put at the interface by hand. The potentials have no explicit long-range electrostatics. PET-MAD's energies favour large dipoles more than r²SCAN's do, so it probably exaggerates differences between layers. The slab's free faces can set its gap. The melt's height is fixed by an assumed volume for each oxide, which the added thickness mostly repeats.", "note": "This is one small glass. Its step scatters from glass to glass by 0.6 to 1.2 V, depending on the layer, so only the mean of many is a prediction. A state's shares are as the DFT code divides it among the atoms, and another division would give other shares.", "zero_of_the_shifts": "The blank only adds HfO₂ to HfO₂, which should shift nothing, yet its vacuum step lies 0.26 ± 0.05 V from that of the stack with no layer, for an unknown cause. So the zero of these shifts is unsure by about that much, and those from the blank were mostly more negative than the measured ones. This layer's mean shift is negative from the blank and positive from the stack with no layer, so the calculation doesn't show which way it moves a threshold.", "threshold_shift_of_all_cells_V": {"mean": -0.063, "standard_error": 0.067, "cells": 127, "mean_from_the_stack_with_no_layer": 0.198}, "r2SCAN": {"vacuum_step_hafnia_less_silica_eV": -1.974, "slab_gap_eV": 3.853, "highest_filled_state_shares": {"O": 0.94, "Si": 0.02, "Hf": 0.0, "Sc": 0.02, "Al": 0.01}, "lowest_empty_state_shares": {"O": 0.41, "Si": 0.0, "Hf": 0.57, "Sc": 0.01, "Al": 0.0}, "threshold_shift_V": 0.967, "largest_force_left_eV_per_angstrom": 0.093, "dopants": {"Al": {"effective_coordination_number": 3.92, "oxygen_bond_angstrom": 1.779, "share_of_its_oxygens_on_Si": 0.38, "share_of_its_oxygens_on_Hf": 0.75}, "Sc": {"effective_coordination_number": 4.65, "oxygen_bond_angstrom": 2.066, "share_of_its_oxygens_on_Si": 0.52, "share_of_its_oxygens_on_Hf": 0.59}}, "Si_O_Si_bridges": 39, "oxygens_on_one_Si": 18, "O_O_bonds": 0}, "structure_from_the_learned_potentials": {"cell_angstrom": [10.5, 10.5, 29.0], "elements": "O Si O Si O O O O O O Si O Si O O O O Si O Si O O O Si O O Si O O O O Si Si Si O O Si O Si O O O O O O O Si Si Si O Si O Si Si O Si O O O O Si O Si Si O O O O O O Si O O Hf O O Hf Hf Hf Hf O Hf O O Hf O Hf Hf Hf Hf O Hf O O O Hf O O Hf Hf O O O O O O O O O O O Hf Hf O O O O O Hf O Hf Hf O Hf Hf O O O Hf O O O O O O O Hf O O O O O O O Sc O O O O O Sc Sc O O O Al O O Sc Sc Al O Sc O", "tags": "01110011101001001010010001100110000011100011000111010000011110111111101121121222211212222111122112211222212212121121222121121112222112111112121111111111111111111111", "positions_angstrom": [[3.092, 1.121, 7.861], [0.704, 7.404, 14.829], [5.407, 5.757, 10.04], [6.088, 7.32, 14.788], [2.183, 6.984, 6.07], [3.866, 6.94, 8.11], [1.367, 2.23, 9.85], [10.491, 7.228, 10.788], [3.154, 1.884, 14.818], [9.058, 6.115, 8.779], [0.29, 8.351, 11.906], [5.565, 9.463, 7.702], [1.804, 0.98, 8.826], [0.387, 4.706, 9.89], [3.583, 2.873, 6.047], [0.832, 9.074, 6.708], [8.6, 1.452, 10.525], [8.568, 6.41, 7.268], [2.136, 10.261, 9.843], [7.041, 9.083, 8.264], [3.903, 4.361, 8.344], [2.269, 7.541, 14.848], [1.005, 6.893, 8.381], [4.42, 4.039, 6.83], [9.868, 6.897, 6.379], [6.436, 5.17, 12.592], [2.993, 0.578, 13.875], [9.535, 0.22, 5.7], [8.294, 2.97, 8.329], [1.943, 3.808, 11.881], [5.838, 8.273, 13.501], [8.001, 0.454, 6.233], [0.483, 0.132, 6.435], [3.167, 1.306, 6.256], [6.786, 10.088, 5.495], [8.024, 4.979, 6.646], [3.162, 4.817, 11.699], [4.933, 4.616, 18.823], [6.974, 4.734, 14.075], [7.524, 7.674, 7.51], [7.779, 2.079, 6.054], [0.487, 0.898, 7.882], [7.054, 9.003, 9.849], [7.395, 6.314, 14.666], [7.997, 10.326, 7.762], [5.934, 3.531, 7.036], [3.774, 6.914, 6.466], [7.538, 2.349, 9.702], [2.845, 9.881, 11.236], [4.672, 6.665, 15.032], [7.532, 3.424, 6.978], [3.341, 5.924, 12.822], [3.947, 5.738, 9.217], [5.308, 9.598, 6.106], [4.627, 8.132, 5.754], [0.841, 7.464, 6.857], [4.285, 0.281, 5.688], [6.203, 1.429, 9.59], [0.016, 7.732, 13.391], [0.268, 1.097, 16.404], [9.662, 3.024, 13.408], [4.343, 5.45, 6.002], [0.008, 6.225, 9.494], [5.906, 4.624, 11.132], [8.299, 3.82, 13.859], [0.219, 8.668, 15.924], [4.49, 3.888, 11.497], [2.827, 5.713, 10.348], [10.039, 3.209, 11.839], [1.712, 0.873, 5.623], [0.788, 3.43, 10.801], [7.065, 3.688, 10.548], [3.78, 3.108, 21.498], [6.172, 3.248, 19.323], [2.498, 8.419, 19.74], [8.98, 8.354, 23.453], [1.452, 8.348, 17.767], [10.277, 3.103, 23.081], [2.366, 8.355, 21.98], [5.029, 3.103, 23.083], [6.501, 10.103, 21.691], [10.287, 0.056, 14.887], [7.651, 1.48, 19.925], [9.029, 6.602, 21.495], [8.954, 10.29, 19.426], [8.98, 1.356, 23.453], [10.277, 6.602, 23.081], [10.278, 10.102, 23.082], [7.614, 1.353, 21.977], [4.192, 0.86, 16.53], [5.429, 1.854, 18.051], [9.323, 3.144, 19.283], [1.573, 10.363, 14.155], [9.029, 10.102, 21.496], [3.731, 8.356, 23.456], [6.589, 10.054, 14.333], [7.783, 2.878, 17.874], [3.731, 4.86, 23.457], [2.365, 4.856, 21.981], [8.98, 6.476, 19.354], [7.075, 0.153, 12.482], [0.921, 4.853, 23.503], [3.731, 1.356, 23.456], [8.981, 4.855, 23.454], [1.252, 6.605, 21.692], [2.601, 4.602, 16.482], [9.031, 3.104, 21.495], [6.174, 8.352, 23.501], [2.598, 1.012, 19.823], [6.502, 3.103, 21.692], [3.019, 0.679, 12.253], [5.028, 10.102, 23.082], [3.807, 9.882, 19.404], [5.337, 6.744, 17.679], [6.173, 1.353, 23.504], [6.578, 8.414, 15.899], [1.252, 3.104, 21.694], [1.252, 10.105, 21.693], [7.615, 4.853, 21.978], [7.984, 8.388, 19.789], [2.364, 1.355, 21.981], [6.417, 8.362, 18.097], [5.15, 8.278, 19.717], [7.614, 8.354, 21.978], [4.026, 6.468, 19.329], [8.065, 7.044, 17.627], [10.192, 4.89, 19.566], [3.78, 10.104, 21.497], [5.028, 6.602, 23.081], [6.501, 6.603, 21.69], [3.78, 6.606, 21.497], [2.517, 5.12, 19.845], [10.228, 1.413, 19.644], [0.923, 8.354, 23.505], [0.343, 3.251, 14.433], [5.056, 9.875, 17.732], [1.262, 1.168, 18.285], [0.531, 3.178, 17.927], [10.268, 6.29, 15.501], [0.923, 1.353, 23.505], [7.658, 4.707, 19.808], [6.173, 4.852, 23.503], [2.844, 2.052, 17.309], [0.178, 9.739, 18.574], [8.749, 7.562, 15.861], [9.92, 9.691, 11.829], [2.623, 10.062, 17.532], [0.153, 6.99, 18.414], [9.336, 1.361, 13.462], [1.934, 8.685, 11.939], [1.639, 3.01, 15.885], [1.379, 5.122, 18.273], [2.732, 6.786, 17.795], [6.264, 0.997, 15.736], [4.241, 10.183, 14.536], [8.781, 0.503, 11.932], [4.313, 9.271, 11.181], [7.76, 10.279, 17.802], [5.975, 10.333, 10.711], [4.505, 5.208, 16.432], [7.004, 1.328, 17.333], [8.491, 9.544, 14.779], [3.635, 7.67, 13.439], [5.909, 4.271, 15.187]]}, "structure_after_r2SCAN": {"cell_angstrom": [10.5, 10.5, 29.0], "elements": "O Si O Si O O O O O O Si O Si O O O O Si O Si O O O Si O O Si O O O O Si Si Si O O Si O Si O O O O O O O Si Si Si O Si O Si Si O Si O O O O Si O Si Si O O O O O O Si O O Hf O O Hf Hf Hf Hf O Hf O O Hf O Hf Hf Hf Hf O Hf O O O Hf O O Hf Hf O O O O O O O O O O O Hf Hf O O O O O Hf O Hf Hf O Hf Hf O O O Hf O O O O O O O Hf O O O O O O O Sc O O O O O Sc Sc O O O Al O O Sc Sc Al O Sc O", "tags": "01110011101001001010010001100110000011100011000111010000011110111111101121121222211212222111122112211222212212121121222121121112222112111112121111111111111111111111", "positions_angstrom": [[3.092, 1.121, 7.861], [0.804, 7.384, 14.747], [5.413, 5.744, 10.015], [6.147, 7.274, 14.632], [2.183, 6.984, 6.07], [3.866, 6.94, 8.11], [1.396, 2.193, 9.863], [10.482, 7.131, 10.781], [3.21, 1.886, 14.573], [9.058, 6.115, 8.779], [0.308, 8.288, 11.839], [5.565, 9.463, 7.702], [1.804, 0.98, 8.826], [0.442, 4.663, 9.768], [3.583, 2.873, 6.047], [0.832, 9.074, 6.708], [8.624, 1.42, 10.438], [8.568, 6.41, 7.268], [2.097, 10.184, 9.754], [7.041, 9.083, 8.264], [3.903, 4.361, 8.344], [2.35, 7.662, 14.862], [1.005, 6.893, 8.381], [4.42, 4.039, 6.83], [9.868, 6.897, 6.379], [6.41, 5.161, 12.536], [3.052, 0.555, 13.674], [9.535, 0.22, 5.7], [8.294, 2.97, 8.329], [1.907, 3.804, 11.843], [5.877, 8.216, 13.343], [8.001, 0.454, 6.233], [0.483, 0.132, 6.435], [3.167, 1.306, 6.256], [6.786, 10.088, 5.495], [8.024, 4.979, 6.646], [3.124, 4.821, 11.697], [4.997, 4.622, 18.503], [6.971, 4.678, 13.988], [7.524, 7.674, 7.51], [7.779, 2.079, 6.054], [0.487, 0.898, 7.882], [7.076, 9.007, 9.847], [7.442, 6.25, 14.546], [7.997, 10.326, 7.762], [5.934, 3.531, 7.036], [3.774, 6.914, 6.466], [7.531, 2.317, 9.667], [2.86, 9.769, 11.101], [4.728, 6.652, 14.916], [7.532, 3.424, 6.978], [3.225, 5.892, 12.867], [3.947, 5.738, 9.217], [5.308, 9.598, 6.106], [4.627, 8.132, 5.754], [0.841, 7.464, 6.857], [4.285, 0.281, 5.688], [6.199, 1.4, 9.528], [0.076, 7.657, 13.326], [0.377, 1.089, 16.181], [9.633, 2.993, 13.27], [4.343, 5.45, 6.002], [0.017, 6.184, 9.457], [5.882, 4.594, 11.091], [8.255, 3.731, 13.746], [0.242, 8.684, 15.753], [4.453, 3.897, 11.487], [2.836, 5.742, 10.358], [9.99, 3.248, 11.712], [1.712, 0.873, 5.623], [0.786, 3.424, 10.737], [7.027, 3.628, 10.539], [3.904, 3.152, 21.234], [6.27, 3.299, 19.055], [2.654, 8.435, 19.472], [9.105, 8.398, 23.188], [1.602, 8.37, 17.488], [10.402, 3.147, 22.817], [2.49, 8.399, 21.716], [5.154, 3.147, 22.818], [6.625, 10.147, 21.426], [10.344, 0.038, 14.695], [7.765, 1.522, 19.658], [9.154, 6.646, 21.231], [9.102, 10.318, 19.156], [9.104, 1.4, 23.188], [10.401, 6.646, 22.816], [10.403, 10.146, 22.817], [7.738, 1.397, 21.713], [4.28, 0.892, 16.291], [5.528, 1.875, 17.821], [9.418, 3.167, 18.994], [1.619, 10.361, 13.941], [9.154, 10.146, 21.231], [3.856, 8.4, 23.192], [6.651, 10.008, 14.177], [7.874, 2.909, 17.598], [3.855, 4.904, 23.192], [2.489, 4.9, 21.717], [9.123, 6.52, 19.102], [7.076, 0.114, 12.34], [1.046, 4.897, 23.239], [3.855, 1.4, 23.191], [9.105, 4.899, 23.189], [1.376, 6.649, 21.428], [2.637, 4.617, 16.262], [9.155, 3.148, 21.23], [6.298, 8.396, 23.236], [2.727, 1.056, 19.581], [6.627, 3.147, 21.428], [3.119, 0.606, 12.053], [5.153, 10.146, 22.818], [3.942, 9.927, 19.153], [5.489, 6.78, 17.515], [6.297, 1.397, 23.239], [6.661, 8.393, 15.705], [1.376, 3.148, 21.429], [1.376, 10.149, 21.428], [7.74, 4.897, 21.713], [8.109, 8.439, 19.545], [2.488, 1.399, 21.717], [6.545, 8.402, 17.895], [5.283, 8.351, 19.515], [7.738, 8.398, 21.713], [4.131, 6.537, 19.094], [8.21, 7.095, 17.4], [10.287, 4.909, 19.281], [3.904, 10.148, 21.233], [5.152, 6.646, 22.817], [6.625, 6.647, 21.426], [3.905, 6.65, 21.232], [2.641, 5.159, 19.596], [10.334, 1.452, 19.394], [1.047, 8.398, 23.24], [0.315, 3.261, 14.278], [5.193, 9.908, 17.494], [1.382, 1.2, 18.051], [0.623, 3.191, 17.673], [10.422, 6.258, 15.464], [1.047, 1.397, 23.241], [7.753, 4.748, 19.537], [6.297, 4.896, 23.239], [2.943, 2.092, 17.058], [0.338, 9.77, 18.344], [8.828, 7.554, 15.61], [9.932, 9.621, 11.762], [2.76, 10.097, 17.299], [0.331, 7.06, 18.272], [9.359, 1.328, 13.304], [1.941, 8.619, 11.851], [1.695, 3.027, 15.643], [1.478, 5.152, 18.02], [2.883, 6.786, 17.536], [6.351, 1.008, 15.507], [4.287, 10.159, 14.36], [8.779, 0.426, 11.804], [4.305, 9.114, 11.043], [7.902, 10.326, 17.54], [5.914, 10.306, 10.631], [4.539, 5.197, 16.326], [7.098, 1.354, 17.09], [8.558, 9.494, 14.556], [3.684, 7.656, 13.368], [5.917, 4.226, 15.109]]}, "run_times": ["melt and quench of 2 cells with the learned potential PET-MAD, 64 runs (164 atoms): 2,057 to 5,938 s each on 4 vCPUs (AMD EPYC, Intel Xeon).", "r²SCAN relaxation, 128 runs (164 atoms): 103 to 852 s each on 16 vCPUs (AMD EPYC, Intel Xeon).", "HSE06 single point, 4 runs (164 atoms): 403 to 654 s each on 16 vCPUs (AMD EPYC)."]}